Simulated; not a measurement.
{"formula": "K2CeMgTe4", "space_group": "P2/m", "property": "relaxed structure and formation energy", "method": {"name": "r²SCAN+rVV10", "program": "dft", "known_error": "On compounds with a large volume per atom in our tests, it missed measured formation enthalpies by 0.06 eV per atom and volumes by 1.7% on average. Its competing phases and elements may have used any of our builds. Put on one zero, their energies agreed within 0.13 meV per atom in nine of ten, but about one magnetic run in fifty ended in another state."}, "notes": ["A learned potential took the relaxation's first steps, and DFT finished it. No distortion of lower symmetry was looked for, except any that an order of spins or orbitals brings, so the crystal may be unstable against one.", "The values with spin–orbit coupling rest on a further run, with no atom moved. All the others leave it out.", "A label such as K1 counts that element's sites, in the structure's order.", "The formation energy is relative to bcc K, fcc Ce, hcp Mg and trigonal Te.", "Our list of phases has no other structure of this formula, so none was compared.", "r²SCAN leaves the 4f electron of trivalent Ce at the Fermi level, which can make an insulator a metal. A partly filled 4f shell has several states in r²SCAN, and a calculation can end in one that is up to 0.1 eV per atom above the lowest.", "Without spin–orbit coupling, a narrow gap in r²SCAN+rVV10 of a compound of Sb, Te, Hg or Tl can be too wide as well as too narrow.", "With spin–orbit coupling a gap in r²SCAN+rVV10 is usually too narrow, so it needn't be nearer the real one than the gap without."], "caution": "Some of these results are doubtful; see the notes after them.", "structure": {"cell": {"a": 7.617, "b": 4.482, "c": 8.493, "beta": 108.04}, "sites": [["K", "1a", 0, 0, 0], ["K", "1e", 0.5, 0.5, 0], ["Ce", "1f", 0, 0.5, 0.5], ["Mg", "1g", 0.5, 0, 0.5], ["Te", "2m", 0.2403, 0, 0.7118], ["Te", "2n", 0.2712, 0.5, 0.2988]], "relaxed_in": "r²SCAN+rVV10", "before_relaxation": {"source": "a calculated one from the Alexandria database", "space_group": "P2/m", "cell": {"a": 7.692, "b": 4.522, "c": 8.622, "beta": 108.05}, "sites": [["K", "1a", 0, 0, 0], ["K", "1e", 0.5, 0.5, 0], ["Ce", "1f", 0, 0.5, 0.5], ["Mg", "1g", 0.5, 0, 0.5], ["Te", "2m", 0.238, 0, 0.7091], ["Te", "2n", 0.2725, 0.5, 0.3021]]}}, "values": {"formation_energy_eV_per_atom": -1.292, "energy_above_hull_meV_per_atom": 64, "cohesive_energy_eV_per_atom": 3.54, "band_gap_eV": 0.66, "gap_is_direct": true, "least_direct_gap_eV": 0.66, "density_g_per_cm3": 4.54, "volume_Å3_per_atom": 34.46, "magnetic_order": "none", "formation_energy_with_spin_orbit_eV_per_atom": -1.293, "band_gap_with_spin_orbit_eV": 0.49, "least_direct_gap_with_spin_orbit_eV": 0.55, "dimensions_of_bonding": 3, "is_polar": false, "nearest_neighbours_Å": {"Mg–Te": 3.02, "Ce–Te": 3.06, "K–Te": 3.45}, "neighbours": {"K1": "6 Te (2 at 3.48 and 4 at 3.53 Å) [KTe₆ octahedron, angles 79 to 101°]", "K2": "6 Te (4 at 3.45 and 2 at 3.50 Å) [KTe₆ octahedron, angles 78 to 102°]", "Ce": "6 Te (2 at 3.06 and 4 at 3.09 Å) [CeTe₆ octahedron, angles 87 to 93°]", "Mg": "6 Te (4 at 3.02 and 2 at 3.06 Å) [MgTe₆ octahedron, angles 84 to 96°]", "Te1": "1 Mg at 3.06 Å, 2 Ce at 3.09 Å and 3 K (2 at 3.45 and 1 at 3.48 Å)", "Te2": "2 Mg at 3.02 Å, 1 Ce at 3.06 Å and 3 K (1 at 3.50 and 2 at 3.53 Å)"}, "lowest_mixture_of_other_formulas": [{"formula": "KCeTe2", "space_group": "R-3m", "share_of_atoms": 0.5, "formation_energy_eV_per_atom": -1.666, "structure_is_by_analogy": true}, {"formula": "K2Mg3Te4", "space_group": "Pnma", "share_of_atoms": 0.338, "formation_energy_eV_per_atom": -1.15, "structure_is_by_analogy": true}, {"formula": "K2Te3", "space_group": "Pnma", "share_of_atoms": 0.125, "formation_energy_eV_per_atom": -0.858, "structure_is_from": "the Materials Project"}, {"formula": "MgTe2", "space_group": "Pa-3", "share_of_atoms": 0.037, "formation_energy_eV_per_atom": -0.716, "structure_is_from": "the Materials Project"}], "energy_above_that_mixture_meV_per_atom": 64}, "notes_on_the_results": {"notes": ["The hull is built from a list of measured and predicted phases of these elements, in the same method. Most of those were relaxed by a learned potential and then loosely by DFT, which in a few left the potential's cell as it was. Where a further search of such a phase's structure and magnetic order ended lower and lowers the hull, that result counts.", "With a gap as narrow as this crystal's, r²SCAN+rVV10 can put the wrong valley lowest, as it does in Ge.", "Through its 6 Te, Ce shares edges with 2 Ce and 4 Mg. Through its 6 Te, Mg shares edges with 4 Ce and 2 Mg. That count leaves out K.", "No moments survive from a start with parallel spins.", "The band gap is direct, at a point near k = (0, 0.07, 0). The conduction bands are as low at the zone-boundary point k = (0, 0, 0.5), to within 0.01 eV. Here k is in the reciprocal axes of the conventional cell.", "Its Ce comes out tetravalent, with no moment, which is doubtful in a compound without N, O, F or Cl: in our tests Ce was trivalent in all 30 such compounds that had a gap and a measured structure, though most of their formulas ask for that. So the real crystal, if it exists, may have moments on Ce, and then a narrower gap or none, whatever the method's usual error."]}, "run_times": {"relaxation_and_ground_state": ["The learned potential PET-MAD, first guess at the structure, which DFT may not use (8 atoms): 22 s on 4 vCPUs (Intel Xeon).", "r²SCAN+rVV10 single point, 3 runs (8 atoms): from 15 s (50 k-points) to 20 s (140 k-points) on 4 vCPUs (Intel Xeon), summing to 51 s.", "r²SCAN+rVV10 single point (8 atoms, 192 k-points): 7 s on 16 vCPUs (Intel Xeon).", "r²SCAN+rVV10 relaxation (8 atoms, 72 k-points, 5 steps): 8 s on 16 vCPUs (Intel Xeon).", "r²SCAN+rVV10 single point with band energies, 2 runs (8 atoms, 96 k-points): 7 s (bands at 59 k-points) and 12 s (bands at 157 k-points) on 16 vCPUs (Intel Xeon).", "r²SCAN+rVV10+SOC single point with band energies, 2 runs (8 atoms, 50 k-points): 10 s (bands at 14 k-points) and 15 s (with a search for the band edges over many further k-points) on 16 vCPUs (Intel Xeon).", "Together these used 21 vCPU-minutes."]}}